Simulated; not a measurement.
{"material": "Li on 3C-SiC(110)", "family": "contacts to silicon carbide", "design": {"semiconductor": "3C-SiC", "face": "(110)", "contact": "Li"}, "name": "Li on 3C-SiC(110)", "semiconductor": "3C-SiC", "semiconductor_face": "(110)", "contact": "Li", "contact_structure": "bcc", "contact_space_group": "Im-3m", "spin": "none, so any magnetic order is left out", "terminating_element": null, "segregated_element": null, "method": "Periodic cells of alternating semiconductor and contact, each with two interfaces and its own orientation of the contact, which takes the strain. The learned potential PET-MAD chose each cell's endings and arrangement. Our DFT code then relaxed all but the semiconductor's middle in r²SCAN (PAW, 480 eV). A barrier joins r²SCAN's Fermi level to the bulk's HSE06 band edges through the electrostatic potential in that middle, with spin–orbit coupling in the valence edge. It and the interface energy are means of the cell's two interfaces. The interface energy is against the bulk semiconductor and the strained contact, whose strain energy is the learned potential's, at the chemical potentials given, which are in the middle of any range that is left free, and against the pure element for any added atoms. That with no reservoir has each cell at the potentials that favour it least, of those that the two crystals allow. A relaxation has settled once its forces are under 0.12 eV/Å and the next step promises under 0.03 eV, or once they are under 0.35 eV/Å and two steps have gained under 0.03 eV.", "check_against_measurements": {"summary": "This method failed its comparison with measurements on such contacts. Against 8 published barriers of cleanly laid or reacted contacts on bare 6H-SiC, it was 0.39 eV off (root mean square), and 0.18 eV too high on average. Seven more, on oxygen-covered 3C-SiC, were 0.71 eV too low. Over all 15, the difference between two contacts was 0.51 eV off, which is worse than the 0.41 eV of predicting none, and had the right sign in only 12 of 23 pairs that differ by 0.2 eV or more. Most compounds, and interface energies, are unchecked. The calculated gaps are 0.11 to 0.14 eV under the measured ones in Hara's thesis (Kyoto University). So these values are this method's, and aren't known to be a real contact's.", "properties": {}}, "notes": ["with one cell, the barrier is that of the arrangement found, and another search could give a different one", "every interface is clean and at 0 K; the search lets the outer 3 to 4 Å of each crystal mix, which for a reactive metal can take up most or all of the contact, as that may be only 11 Å thick", "the search is short and can miss the lowest arrangement, and the barriers have no image lowering or band bending", "the k-mesh is shifted to leave out the zone's centre, so states at a band's very edge aren't sampled; a negative barrier means that the Fermi level lies in the band, and its size is rough", "VASP supplied the band edges' small steps from the k-mesh to the true extrema, and the spin–orbit shift"], "caution": "Some of these results are doubtful; see the notes after them.", "electron_barrier_eV": 0.77, "hole_barrier_eV": 1.46, "hse06_band_gap_eV": 2.22, "interface_energy_J_per_m2": 1.05, "interface_energy_with_no_reservoir_J_per_m2": 1.05, "values_are": "means over the cells", "cells_without_a_result": 0, "barrier_standard_error_eV": 0.27, "barrier_standard_error_is": "from the 0.27 eV by which such a contact's cells usually scatter", "chemical_potentials_against_the_elements_eV": {"Si": -0.36, "C": -0.36, "Li": 0.0}, "cells": [{"contact_face": "(110)", "contact_strains_percent": [2.3, 2.3], "area_angstrom2": 53.6, "formula": "C48Li37Si48", "electron_barrier_eV": 0.77, "hole_barrier_eV": 1.46, "interface_energy_J_per_m2": 1.05, "k_mesh": [4, 4, 1], "largest_force_eV_per_angstrom": 0.069, "relaxation_settled": true, "thickest_mixed_layer_angstrom": 0.0, "contact_atoms": 37, "contact_atoms_over_3.6_angstrom_from_the_semiconductors": 21, "structure_from_the_learned_potential": {"lattice_angstrom": [[6.157, 0.0, 0.0], [0.0, 8.707, 0.0], [-0.094, 3.252, 31.303]], "species": ["Li", "Li", "Li", "Li", "Li", "Li", "Li", "Li", "Li", "Li", "Li", "Li", "Li", "C", "C", "C", "C", "Si", "Si", "Si", "Si", "Si", "Si", "Si", "Si", "C", "C", "C", "C", "Si", "C", "Si", "C", "Si", "C", "Si", "C", "Si", "C", "Si", "C", "Si", "C", "Si", "C", "Si", "C", "Si", "C", "Si", "C", "Si", "C", "Si", "C", "Si", "C", "Si", "C", "Si", "C", "Si", "C", "Si", "C", "Si", "C", "Si", "C", "Si", "C", "Si", "C", "Si", "C", "Si", "C", "Si", "C", "Si", "C", "Si", "C", "Si", "C", "Si", "C", "Si", "C", "Si", "C", "Si", "C", "C", "C", "Si", "Si", "C", "C", "Si", "Si", "Si", "Si", "Si", "Si", "C", "C", "C", "C", "Li", "Li", "Li", "Li", "Li", "Li", "Li", "Li", "Li", "Li", "Li", "Li", "Li", "Li", "Li", "Li", "Li", "Li", "Li", "Li", "Li", "Li", "Li", "Li"], "cartesian_positions_angstrom": [[1.588, 8.676, -12.6], [1.835, 5.328, -12.242], [4.726, 4.114, -12.784], [1.353, 2.9, -13.168], [4.727, 0.859, -12.305], [6.106, 6.722, -10.531], [3.132, 6.787, -10.431], [6.202, 2.369, -10.45], [3.033, 2.359, -10.499], [1.529, 0.046, -9.522], [1.536, 4.391, -9.516], [4.596, 4.396, -9.575], [4.622, 0.049, -9.469], [3.08, 7.652, -8.477], [0.0, 7.649, -8.486], [6.154, 3.306, -8.488], [3.077, 3.299, -8.485], [1.539, 6.607, -8.408], [1.538, 2.248, -8.388], [4.622, 6.589, -8.394], [4.616, 2.261, -8.41], [0.001, -0.002, -6.952], [3.079, -0.001, -6.948], [3.081, 4.353, -6.952], [-0.001, 4.354, -6.951], [1.54, 5.432, -6.93], [4.619, 1.078, -6.933], [1.539, 1.075, -6.916], [4.618, 5.431, -6.912], [4.618, 6.536, -5.382], [3.078, 3.268, -5.395], [4.618, 2.181, -5.388], [3.08, 7.622, -5.393], [1.541, 6.536, -5.387], [6.157, 3.269, -5.394], [1.539, 2.182, -5.383], [6.158, 7.623, -5.394], [0.0, 0.0, -3.848], [4.618, 5.442, -3.848], [0.0, 4.354, -3.848], [4.618, 1.088, -3.848], [3.079, 0.0, -3.848], [1.539, 5.442, -3.848], [3.079, 4.354, -3.848], [1.539, 1.088, -3.848], [1.539, 2.177, -2.309], [0.0, 7.619, -2.309], [1.539, 6.531, -2.309], [0.0, 3.265, -2.309], [4.618, 2.177, -2.309], [3.079, 7.619, -2.309], [4.618, 6.531, -2.309], [3.079, 3.265, -2.309], [3.079, 4.354, -0.77], [1.539, 1.088, -0.77], [3.079, 0.0, -0.77], [1.539, 5.442, -0.77], [6.157, 4.354, -0.77], [4.618, 1.088, -0.77], [6.157, 0.0, -0.77], [4.618, 5.442, -0.77], [4.618, 6.531, 0.77], [3.079, 3.265, 0.77], [4.618, 2.177, 0.77], [3.079, 7.619, 0.77], [1.539, 6.531, 0.77], [0.0, 3.265, 0.77], [1.539, 2.177, 0.77], [0.0, 7.619, 0.77], [0.0, 0.0, 2.309], [4.618, 5.442, 2.309], [0.0, 4.354, 2.309], [4.618, 1.088, 2.309], [3.079, 0.0, 2.309], [1.539, 5.442, 2.309], [3.079, 4.354, 2.309], [1.539, 1.088, 2.309], [1.539, 2.177, 3.848], [0.0, 7.619, 3.848], [1.539, 6.531, 3.848], [0.0, 3.265, 3.848], [4.618, 2.177, 3.848], [3.079, 7.619, 3.848], [4.618, 6.531, 3.848], [3.079, 3.265, 3.848], [3.078, 4.357, 5.385], [1.54, 1.089, 5.394], [3.079, 0.004, 5.385], [1.538, 5.444, 5.392], [-0.0, 4.356, 5.386], [4.619, 1.089, 5.394], [0.001, 0.004, 5.385], [4.618, 5.444, 5.391], [-0.001, 3.248, 6.925], [3.078, 3.248, 6.923], [4.617, 6.527, 6.944], [1.54, 6.529, 6.944], [-0.001, 7.607, 6.929], [3.079, 7.608, 6.928], [1.539, 2.172, 6.949], [4.617, 2.172, 6.949], [3.077, 4.418, 8.402], [0.0, 4.416, 8.405], [3.076, 0.076, 8.408], [6.155, 0.078, 8.406], [4.618, 5.465, 8.47], [1.539, 5.466, 8.47], [1.538, 1.121, 8.486], [4.616, 1.122, 8.488], [6.163, 2.227, 9.508], [3.081, 2.228, 9.506], [0.007, 6.588, 9.418], [3.088, 6.586, 9.444], [1.537, 4.63, 10.487], [4.605, 4.617, 10.472], [4.616, 0.238, 10.489], [1.537, 0.241, 10.498], [-0.071, 2.959, 12.336], [2.982, 2.896, 12.361], [5.978, 7.026, 12.21], [2.856, 7.033, 12.272], [4.19, 9.13, 13.501], [1.086, 9.267, 13.594], [5.005, 2.47, 15.048], [4.399, 5.105, 13.789], [2.139, 2.586, 15.368], [1.354, 5.144, 13.974], [3.826, 1.615, 17.745], [0.35, 0.968, 16.975], [-0.014, 4.417, 16.451], [5.744, 7.267, 15.498], [3.299, 5.0, 16.535], [2.716, 7.907, 15.848]]}, "structure_relaxed_in_r2scan": {"lattice_angstrom": [[6.157, 0.0, 0.0], [0.0, 8.707, 0.0], [-0.054, 3.338, 31.244]], "species": ["Li", "Li", "Li", "Li", "Li", "Li", "Li", "Li", "Li", "Li", "Li", "Li", "Li", "C", "C", "C", "C", "Si", "Si", "Si", "Si", "Si", "Si", "Si", "Si", "C", "C", "C", "C", "Si", "C", "Si", "C", "Si", "C", "Si", "C", "Si", "C", "Si", "C", "Si", "C", "Si", "C", "Si", "C", "Si", "C", "Si", "C", "Si", "C", "Si", "C", "Si", "C", "Si", "C", "Si", "C", "Si", "C", "Si", "C", "Si", "C", "Si", "C", "Si", "C", "Si", "C", "Si", "C", "Si", "C", "Si", "C", "Si", "C", "Si", "C", "Si", "C", "Si", "C", "Si", "C", "Si", "C", "Si", "C", "C", "C", "Si", "Si", "C", "C", "Si", "Si", "Si", "Si", "Si", "Si", "C", "C", "C", "C", "Li", "Li", "Li", "Li", "Li", "Li", "Li", "Li", "Li", "Li", "Li", "Li", "Li", "Li", "Li", "Li", "Li", "Li", "Li", "Li", "Li", "Li", "Li", "Li"], "cartesian_positions_angstrom": [[1.621, 8.698, -12.563], [1.837, 5.327, -12.167], [4.684, 4.086, -12.822], [1.337, 2.89, -13.156], [4.733, 0.826, -12.313], [6.105, 6.702, -10.465], [3.141, 6.771, -10.376], [6.197, 2.348, -10.388], [3.037, 2.331, -10.435], [1.534, 0.041, -9.555], [1.537, 4.391, -9.512], [4.601, 4.392, -9.62], [4.621, 0.049, -9.475], [3.082, 7.652, -8.476], [0.001, 7.651, -8.487], [6.157, 3.302, -8.488], [3.076, 3.302, -8.489], [1.541, 6.613, -8.425], [1.541, 2.252, -8.4], [4.623, 6.591, -8.409], [4.615, 2.27, -8.416], [0.001, -0.002, -6.95], [3.08, -0.003, -6.945], [3.08, 4.354, -6.95], [-0.001, 4.352, -6.948], [1.539, 5.436, -6.936], [4.618, 1.083, -6.935], [1.54, 1.079, -6.92], [4.619, 5.433, -6.916], [4.619, 6.535, -5.385], [3.078, 3.27, -5.392], [4.618, 2.183, -5.39], [3.08, 7.623, -5.389], [1.54, 6.536, -5.391], [6.158, 3.269, -5.391], [1.54, 2.182, -5.385], [6.157, 7.624, -5.392], [0.0, 0.0, -3.848], [4.618, 5.442, -3.848], [0.0, 4.354, -3.848], [4.618, 1.088, -3.848], [3.079, 0.0, -3.848], [1.539, 5.442, -3.848], [3.079, 4.354, -3.848], [1.539, 1.088, -3.848], [1.539, 2.177, -2.309], [0.0, 7.619, -2.309], [1.539, 6.531, -2.309], [0.0, 3.265, -2.309], [4.618, 2.177, -2.309], [3.079, 7.619, -2.309], [4.618, 6.531, -2.309], [3.079, 3.265, -2.309], [3.079, 4.354, -0.77], [1.539, 1.088, -0.77], [3.079, 0.0, -0.77], [1.539, 5.442, -0.77], [6.157, 4.354, -0.77], [4.618, 1.088, -0.77], [6.157, 0.0, -0.77], [4.618, 5.442, -0.77], [4.618, 6.531, 0.77], [3.079, 3.265, 0.77], [4.618, 2.177, 0.77], [3.079, 7.619, 0.77], [1.539, 6.531, 0.77], [0.0, 3.265, 0.77], [1.539, 2.177, 0.77], [0.0, 7.619, 0.77], [0.0, 0.0, 2.309], [4.618, 5.442, 2.309], [0.0, 4.354, 2.309], [4.618, 1.088, 2.309], [3.079, 0.0, 2.309], [1.539, 5.442, 2.309], [3.079, 4.354, 2.309], [1.539, 1.088, 2.309], [1.539, 2.177, 3.848], [0.0, 7.619, 3.848], [1.539, 6.531, 3.848], [0.0, 3.265, 3.848], [4.618, 2.177, 3.848], [3.079, 7.619, 3.848], [4.618, 6.531, 3.848], [3.079, 3.265, 3.848], [3.078, 4.357, 5.387], [1.54, 1.089, 5.39], [3.08, 0.005, 5.387], [1.54, 5.445, 5.388], [0.0, 4.357, 5.388], [4.619, 1.091, 5.391], [0.0, 0.004, 5.388], [4.618, 5.444, 5.387], [0.002, 3.252, 6.925], [3.078, 3.251, 6.923], [4.619, 6.523, 6.943], [1.54, 6.525, 6.944], [0.0, 7.608, 6.93], [3.08, 7.608, 6.929], [1.54, 2.172, 6.946], [4.618, 2.174, 6.948], [3.077, 4.421, 8.41], [0.0, 4.42, 8.413], [3.08, 0.087, 8.403], [6.157, 0.084, 8.409], [4.618, 5.464, 8.468], [1.54, 5.465, 8.467], [1.54, 1.12, 8.484], [4.619, 1.123, 8.484], [6.161, 2.217, 9.545], [3.084, 2.22, 9.536], [0.01, 6.578, 9.446], [3.091, 6.578, 9.463], [1.538, 4.593, 10.425], [4.599, 4.589, 10.42], [4.621, 0.2, 10.435], [1.539, 0.203, 10.438], [-0.078, 3.019, 12.377], [2.972, 2.917, 12.402], [5.961, 7.002, 12.226], [2.825, 7.004, 12.268], [4.144, 9.104, 13.502], [1.039, 9.259, 13.6], [5.027, 2.439, 15.02], [4.408, 5.138, 13.809], [2.153, 2.589, 15.331], [1.375, 5.214, 14.006], [3.81, 1.608, 17.664], [0.391, 1.052, 17.03], [0.023, 4.42, 16.418], [5.728, 7.32, 15.51], [3.316, 5.019, 16.514], [2.672, 7.904, 15.825]]}}], "notes_on_the_results": {"notes": ["in cell 1 the thin contact has sheared, changed its structure or lost its order, as most atoms in its middle have left its crystal's sites, and the interface energy includes what that gained"]}, "run_times": ["structure search with the learned potential PET-MAD (133 atoms): 972 s on 16 vCPUs (AMD EPYC).", "r²SCAN relaxation in our DFT code (133 atoms): 60 s on 16 vCPUs (Intel Xeon).", "r²SCAN single point in our DFT code (133 atoms): 154 s on 16 vCPUs (AMD EPYC)."]}